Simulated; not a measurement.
{"formula": "BaMgPd", "space_group": "P4/nmm", "property": "electric field gradients and quadrupole couplings", "method": {"name": "r²SCAN", "program": "our DFT code", "known_error": "In our tests on 74 crystals, 83 quadrupole couplings of various elements lay typically 10% from the measured ones, and within 25% four times in five, though small ones can be far off."}, "notes": ["The gradients are for atoms at rest. Vzz is the tensor's principal value of largest size. A coupling is the size of eQVzz/h, for the isotope's tabulated quadrupole moment Q (Stone, IAEA, INDC(NDS)-0833, 2021).", "The gradient at Pd is what is left of large parts that cancel. In our repeats of gradients over 0.3 × 10²¹ V/m² that passed our other checks, our DFT code's and VASP's sizes differed by over a quarter at 3 of 36 sites of Pd and 12 of 55 of Pt."], "caution": "Some of these results are doubtful; see the notes after them.", "structure": {"origin_choice": 2, "cell": {"a": 4.456, "c": 8.616}, "sites": [["Ba", "2c", 0.25, 0.25, 0.3313], ["Mg", "2a", 0.75, 0.25, 0], ["Pd", "2c", 0.25, 0.25, 0.8118]], "relaxed_in": "r²SCAN", "starting_structure": "a calculated one from the Open Quantum Materials Database"}, "values": {"sites": {"Ba": {"Vzz_1e21_V_per_m2": 2.2, "asymmetry": 0.0, "isotope": "137Ba", "quadrupole_coupling_size_MHz": 12.6, "highest_NQR_line_MHz": 6.28}, "Mg": {"Vzz_1e21_V_per_m2": 0.47, "asymmetry": 0.0, "Vzz_axis": "along c", "isotope": "25Mg", "quadrupole_coupling_size_MHz": 2.25, "highest_NQR_line_MHz": 0.674}, "Pd": {"Vzz_1e21_V_per_m2": -4.75, "asymmetry": 0.0, "isotope": "105Pd", "quadrupole_coupling_size_MHz": 75.9, "highest_NQR_line_MHz": 22.8}}}, "ground_state": {"method": "r²SCAN", "program": "our DFT code", "energy_above_hull_meV_per_atom": 6, "magnetic_order": "none"}, "notes_on_the_results": {"notes": ["At Ba and Pd, a coarser mesh of k-points may change the gradient by up to a quarter, or by 0.04 × 10²¹ V/m² where it is small."]}, "run_times": {"this_property": ["Our DFT code, r²SCAN single point with electric field gradients (6 atoms, 2,268 k-points): 10 s on 16 vCPUs (AMD EPYC).", "Our DFT code, r²SCAN single point with electric field gradients (6 atoms, 1,152 k-points): 20 s on 4 vCPUs (AMD EPYC).", "Together these used 4.0 vCPU-minutes."]}}